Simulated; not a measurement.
{"material": "amorphous Ni₅₀W₃₈B₁₂", "nominal_atomic_percent": {"B": 12.0, "Ni": 50.0, "W": 38.0}, "how_its_cells_were_made": "The learned potential PET-MAD-S 1.6 cooled 6 melts of about 100 atoms (starting temperature 4400 to 4500 K) at 120 K/ps, with its pressure corrected to DFT's, to 45% of their starting temperature, and then to 300 K in a few ps. VASP, in r²SCAN at one k-point, without spin, then relaxed each glass's atoms and volume at 0 K. So fast a quench leaves more disorder than a real glass has, and the composition may really crystallise or unmix.", "cells": 6, "density": {"method": "The volume that VASP's r²SCAN gave after the learned potential's quench.", "known_error": "Against 31 measured amorphous metals it was 3% high on average, and its root-mean-square error in a change was 9%.", "g_per_cm3": 13.8}, "resistivity": {"method": "Calculated by the Kubo–Greenwood formula, in r²SCAN without spin, by our plane-wave PAW DFT code, at 500 eV on a shifted 3×3×3 mesh. The formula's delta function is broadened to a half-width of 0.1 eV at 1/e of its height. The cells' conductivities are averaged over the axes and then over the cells. The structure is VASP's relaxed one, with no thermal motion, so the temperature enters only by the Fermi function. Spin–orbit coupling, localisation beyond the cell, and a real sample's impurities, voids and surfaces are left out.", "known_error": "It narrowly missed our bar on 93 measured amorphous metals with under 40% of Mn, Fe and Co. It was about 10% low on average, and the root-mean-square error of the logarithm was 26% (32% among films), against 53% for one constant. By a split made afterwards, the 71 that are based on transition metals give 21% against 28%, with 83% of clearly different pairs in the right order, where our bar is 85%. All ten that measure over 300 µΩ cm came out at 0.4 to 0.7 of that. Only one of the 93 held nitrogen, and none was a boride or phosphide of an early transition metal.", "numerical_tests": "In tests on other cells, a 4×4×4 mesh moved seven resistivities by −2 to +7%. In PBEsol, 200 atoms moved three glasses' by about 1%, and raised a better conductor's by 19%. Our own sum on VASP's matrix elements agreed within 3% in three cells, in r²SCAN and PBEsol.", "cautions": ["Some of these results are doubtful; see the notes after them."], "at_300_k_microohm_cm": 145.0, "its_standard_error_over_the_cells": 3.0, "by_cell_microohm_cm": {"1": 156.0, "2": 141.0, "3": 140.0, "4": 141.0, "5": 152.0, "6": 141.0}, "at_other_broadenings_microohm_cm": {"0.05 eV": 149.0, "0.2 eV": 144.0, "0.4 eV": 140.0}, "notes_on_the_results": {"cautions": ["In cells 1 and 5, the program found no broadening at which the conductivity is level at 300 K.", "Among the checked alloys that were calculated at 100 to 200 µΩ cm, one constant did as well as this method (22%), so a small difference from another such alloy may not be real."]}}, "thermal_conductivity": {"method": "The electrons' part is from the same Kubo–Greenwood sums, in r²SCAN without spin, by our plane-wave PAW DFT code. The vibrations' part is by the harmonic theory of Allen and Feldman, in r²SCAN without spin, by our plane-wave PAW DFT code. That relaxed the atoms of cells 1 and 2 again, and found the force constants by perturbation theory, at 500 eV and Γ with the levels smeared by 0.2 eV. They were interpolated to 4×4×4 wavevectors, and the theory's delta function was given a standard deviation of 0.59 to 0.61 meV. The structure is frozen at every temperature. Anharmonicity and the long free paths of sound waves are left out.", "known_error": "It failed our check on 17 totals from laboratories, with a root-mean-square error of the logarithm of 44%, against 42% for a guess from one resistivity for all. Without one paper's three Fe–Sn films, whose values are indirect, those are 27 and 39%. By a split made afterwards, the seven non-magnetic ones, all bulk glasses of Zr or Pd, give 9 and 15%, but are too few to judge by. The electrons' part has the resistivity's error. In five non-magnetic glasses the vibrations' part was 0.4 to 0.8 of what the measured total leaves after the Wiedemann–Franz law. Only room temperature was compared.", "cautions": ["Some of these results are doubtful; see the notes after them."], "total_at_300_k_w_per_m_k": 5.65, "electrons_part_at_300_k_w_per_m_k": 5.06, "their_lorenz_number_v2_per_k2": 2.44e-08, "vibrations_part_at_300_k_w_per_m_k": 0.59, "total_by_temperature_w_per_m_k": {"100 K": 2.14, "150 K": 3.06, "200 K": 3.94, "250 K": 4.8, "300 K": 5.65, "400 K": 7.35, "500 K": 9.07, "600 K": 10.8}, "notes_on_the_results": {"cautions": ["In cell 2, some interpolated modes away from Γ are imaginary, and are left out."]}}, "thermopower": {"method": "The same Kubo–Greenwood sums, in r²SCAN without spin, by our plane-wave PAW DFT code.", "known_error": "It isn't converged in the mesh or the broadening, and halving or doubling that flipped its sign in about a third of 270 alloys. In three papers' nine glasses, eight of them based on Ca or Ga, its sign was right, and its root-mean-square error was 4 µV/K, against 6 for guessing zero. It didn't follow their changes with composition.", "at_300_k_microvolt_per_k": 2.9, "its_standard_error_over_the_cells": 0.7, "at_other_broadenings_microvolt_per_k": {"0.05 eV": 2.0, "0.2 eV": 2.0}}, "density_of_states": {"method": "Our sums over the same levels, in r²SCAN without spin, by our plane-wave PAW DFT code, each broadened by exp(−x²/s²) with s = 0.15 eV, and counting both spins.", "known_error": "It wasn't checked against measurements. A measured Sommerfeld coefficient is larger than the bare one, by the electrons' coupling to vibrations and spins.", "at_the_fermi_level_per_ev_and_atom": 0.73, "bare_sommerfeld_coefficient_mj_per_k2_and_mole_of_atoms": 1.7, "by_depth_below_the_fermi_level_per_ev_and_atom": {"0.5 eV": 1.02, "1 eV": 1.31, "1.5 eV": 1.5, "2 eV": 1.52, "2.5 eV": 1.54, "3 eV": 1.63, "3.5 eV": 1.5, "4 eV": 1.18, "4.5 eV": 0.82, "5 eV": 0.66, "5.5 eV": 0.53, "6 eV": 0.42, "6.5 eV": 0.31, "7 eV": 0.22, "7.5 eV": 0.15, "8 eV": 0.08}}, "thermodynamics": {"method": "Our harmonic sums over the modes of cells 1 and 2, in r²SCAN without spin, by our plane-wave PAW DFT code, at constant volume and with no part for electrons or spins.", "known_error": "They weren't checked against measurements. They leave out anharmonicity, expansion, the glass transition and the configurational entropy.", "heat_capacity_j_per_g_k": {"100 K": 0.136, "150 K": 0.177, "200 K": 0.2, "250 K": 0.213, "300 K": 0.222, "400 K": 0.232, "500 K": 0.238, "600 K": 0.241}, "vibrational_entropy_at_300_k_j_per_k_and_mole_of_atoms": 30.3, "zero_point_energy_mev_per_atom": 40.2}, "run_times": ["r²SCAN ground state and Kubo–Greenwood sums in our DFT code, 6 runs (100 atoms): 198 to 244 s each on 16 vCPUs (AMD EPYC).", "r²SCAN relaxation, perturbation theory and Allen–Feldman sums in our DFT code, 2 runs (100 atoms): 750 to 786 s each on 16 vCPUs (AMD EPYC)."]}